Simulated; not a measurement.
{"formula": "CaNi4Ge2", "space_group": "P4_2/mnm", "property": "electric field gradients and quadrupole couplings", "method": {"name": "r²SCAN", "program": "our DFT code", "known_error": "In our tests on 74 crystals, 83 quadrupole couplings of various elements lay typically 10% from the measured ones, and within 25% four times in five, though small ones can be far off."}, "notes": ["The gradients are for atoms at rest. Vzz is the tensor's principal value of largest size. A coupling is the size of eQVzz/h, for the isotope's tabulated quadrupole moment Q (Stone, IAEA, INDC(NDS)-0833, 2021).", "The gradient at Ni is less sure than the known error says. In our repeats of gradients over 0.3 × 10²¹ V/m² that passed our other checks, our DFT code's and VASP's sizes differed by over a quarter at 17 of 48 sites of Ni and 12 of 44 of Ir, against 4% of all others."], "caution": "Some of these results are doubtful; see the notes after them.", "structure": {"cell": {"a": 7.262, "c": 3.702}, "sites": [["Ca", "2a", 0, 0, 0], ["Ni", "8i", 0.1546, 0.5835, 0], ["Ge", "4f", 0.2764, 0.2764, 0]], "relaxed_in": "r²SCAN", "starting_structure": "a calculated one from the Alexandria database"}, "values": {"sites": {"Ca": {"Vzz_1e21_V_per_m2": -0.94, "asymmetry": 0.14, "Vzz_axis": "at right angles to c (towards a neighbouring Ge)", "isotope": "43Ca", "quadrupole_coupling_size_MHz": 0.927, "highest_NQR_line_MHz": 0.198}, "Ni": {"Vzz_1e21_V_per_m2": 1.07, "asymmetry": 0.64, "isotope": "61Ni", "quadrupole_coupling_size_MHz": 4.19, "highest_NQR_line_MHz": 2.23}, "Ge": {"Vzz_1e21_V_per_m2": 6.14, "asymmetry": 0.42, "isotope": "73Ge", "quadrupole_coupling_size_MHz": 29.1, "highest_NQR_line_MHz": 4.78}}}, "ground_state": {"method": "r²SCAN", "program": "our DFT code", "energy_above_hull_meV_per_atom": 15, "magnetic_order": "none"}, "notes_on_the_results": {"notes": ["Among the atoms of Ca, Vzz lies along 2 different directions.", "At Ni and Ge, a coarser mesh of k-points may change the gradient by up to a quarter, or by 0.04 × 10²¹ V/m² where it is small.", "The remaining notes are on the crystal's structure and ground state.", "Learned potentials relaxed some other structures of this formula and put them higher, and DFT didn't calculate them, so one may still be lower."]}, "run_times": {"this_property": ["Our DFT code, r²SCAN single point with electric field gradients (14 atoms, 980 k-points): 18 s on 16 vCPUs (AMD EPYC).", "Our DFT code, r²SCAN single point with electric field gradients (14 atoms, 448 k-points): 39 s on 4 vCPUs (Intel Xeon).", "Together these used 7.4 vCPU-minutes."]}}